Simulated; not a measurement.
{"formula": "Na2CaCoF6", "space_group": "P2_1/c", "property": "relaxed structure and formation energy", "method": {"name": "r²SCAN+U (U = 2.3 eV on Co)", "program": "dft", "known_error": "On oxides and halides with a U in our tests, it missed measured formation enthalpies by 0.03 eV per atom and volumes by 1% on average. Its competing phases and elements may have used any of our builds. Put on one zero, their energies agreed within 0.13 meV per atom in nine of ten, but about one magnetic run in fifty ended in another state."}, "notes": ["A learned potential took the relaxation's first steps, and DFT finished it. No distortion of lower symmetry was looked for, except any that an order of spins or orbitals brings, so the crystal may be unstable against one.", "The hull is built from a list of measured and predicted phases of these elements, in the same method. Most of those were relaxed by a learned potential and then loosely by DFT, which in a few left the potential's cell as it was.", "The energies of the metals with a U, and of O₂, F₂ and Cl₂, each have a shift that is fitted to measured formation enthalpies.", "In our tests on fluorides of Cr and Co, the method favoured the metal's higher valence by about 0.2 eV per metal atom, which bears on the energy above the hull.", "A label such as F1 counts that element's sites, in the structure's order.", "The formation energy is relative to bcc Na, fcc Ca, Co's fitted energy and F₂'s fitted energy.", "Our list of phases has no other structure of this formula, so none was compared.", "In our tests on five chlorides and bromides, the gap in r²SCAN with a U was up to 1.5 eV too narrow. We have tested no fluoride, whose gap may be several eV too narrow.", "r²SCAN+U can choose the wrong magnetic order, or give one to a crystal that really has none."], "caution": "Some of these results are doubtful; see the notes after them.", "structure": {"cell": {"a": 5.55, "b": 5.793, "c": 9.71, "beta": 124.23}, "sites": [["Na", "4e", 0.2705, 0.061, 0.7506], ["Ca", "2a", 0, 0, 0], ["Co", "2d", 0.5, 0, 0.5], ["F", "4e", 0.1336, 0.0639, 0.2628], ["F", "4e", 0.2709, 0.6843, 0.0671], ["F", "4e", 0.3928, 0.2061, 0.0704]], "relaxed_in": "r²SCAN+U (U = 2.3 eV on Co)", "before_relaxation": {"source": "a calculated one from the Alexandria database", "space_group": "P2_1/c", "cell": {"a": 5.639, "b": 5.861, "c": 9.865, "beta": 124.08}, "sites": [["Na", "4e", 0.2689, 0.057, 0.7512], ["Ca", "2a", 0, 0, 0], ["Co", "2d", 0.5, 0, 0.5], ["F", "4e", 0.1379, 0.0602, 0.2627], ["F", "4e", 0.2701, 0.6848, 0.065], ["F", "4e", 0.3896, 0.2063, 0.0677]]}}, "values": {"formation_energy_eV_per_atom": -3.146, "energy_above_hull_meV_per_atom": 43, "band_gap_eV": 4.06, "gap_is_direct": false, "least_direct_gap_eV": 4.08, "density_g_per_cm3": 3.33, "volume_Å3_per_atom": 12.91, "magnetic_order": "ferromagnetic", "kind_of_order_is_decided_in_this_method": false, "net_moment_μB_per_formula_unit": 3.0, "dimensions_of_bonding": 3, "is_polar": false, "nearest_neighbours_Å": {"Co–F": 2.03, "Ca–F": 2.22, "Na–F": 2.28}, "neighbours": {"Na": "8 F (6 at 2.28 to 2.59 and 2 at 2.91 to 2.94 Å) [1 more F at 3.46 Å]", "Ca": "6 F (2 at 2.22, 2 at 2.23 and 2 at 2.25 Å) [CaF₆ octahedron, angles 86 to 94°]", "Co": "6 F (2 at 2.03, 2 at 2.04 and 2 at 2.08 Å) [CoF₆ octahedron, angles 86 to 94°]", "F1": "1 Co at 2.08 Å, 1 Ca at 2.25 Å and 2 Na at 2.29 and 2.33 Å", "F2": "1 Co at 2.03 Å, 1 Ca at 2.22 Å and 3 Na (1 at 2.28, 1 at 2.59 and 1 at 2.94 Å)", "F3": "1 Co at 2.04 Å, 1 Ca at 2.23 Å and 3 Na (1 at 2.29, 1 at 2.58 and 1 at 2.91 Å)"}, "shortest_distances_of_other_pairs_Å": {"Na–Co": 3.24, "Na–Ca": 3.25, "Na–Na": 3.86}, "lowest_mixture_of_other_formulas": [{"formula": "Na2CoF4", "space_group": "Pbam", "share_of_atoms": 0.7, "formation_energy_eV_per_atom": -2.731, "structure_is_by_analogy": true}, {"formula": "CaF2", "space_group": "Fm-3m", "share_of_atoms": 0.3, "formation_energy_eV_per_atom": -4.259, "structure_is_from": "the Materials Project"}], "energy_above_that_mixture_meV_per_atom": 43}, "notes_on_the_results": {"notes": ["The lowest orders that were compared lie within 1 meV per magnetic atom of each other, so in this method the crystal would order only below about 10 K, if at all, unless other pairs of spins couple more strongly.", "Through its 8 F, Na shares faces with 1 Ca and 1 Co, edges with 4 Na, 2 Ca and 2 Co, and corners with 6 Na, 1 Ca and 1 Co. Through its 6 F, Ca shares faces with 2 Na, edges with 4 Na, and corners with 2 Na and 6 Co. Through its 6 F, Co shares faces with 2 Na, edges with 4 Na, and corners with 2 Na and 6 Ca.", "The magnetic order is undecided, since the lowest states are too close to rank with confidence.", "Occupations of the d shells' natural orbitals, out of 1 for each spin, with U = 2.3 eV on Co: Co, majority 1.00 × 5 and minority 1.00 × 2, 0.09, 0.08, 0.03.", "The electrons with a U may settle in several states, and this is the lowest that a search found in this cell.", "The band gap is indirect, from the zone-boundary point k = (0.5, 0, 0) to Γ. Both edges of the gap belong to the minority spin. The least direct gap within one spin lies at Γ. Here k is in the reciprocal axes of the conventional cell."]}, "run_times": {"relaxation_and_ground_state": ["The learned potential PET-OMat, first guess at the structure, which DFT may not use (20 atoms): 14 s on 4 vCPUs (AMD EPYC).", "r²SCAN+U single point, 10 runs (20 atoms): from 10 s (24 k-points, light settings) to 51 s (36 k-points, spin-polarised) on 4 vCPUs (Intel Xeon), summing to 5.3 min.", "r²SCAN+U single point, 8 runs (spin-polarised): from 7 s (40 atoms, 12 k-points, light settings) to 35 s (20 atoms, 150 k-points) on 16 vCPUs, summing to 2.4 min.", "r²SCAN+U search for the lowest filling of the orbitals, 2 runs (20 atoms, 12 k-points, spin-polarised, light settings): 37 s to 6.8 min each on 4 vCPUs (Intel Xeon).", "r²SCAN+U relaxation (20 atoms, 36 k-points, spin-polarised, 5 steps): 20 s on 16 vCPUs (Intel Xeon).", "r²SCAN+U single point with band energies, 2 runs (20 atoms, 150 k-points, spin-polarised): 38 s (bands at 40 k-points) and 44 s (bands at 97 k-points) on 16 vCPUs (Intel Xeon).", "Together these used 1.9 vCPU-hours."]}}